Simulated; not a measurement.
{"formula": "Ba2IrO4", "space_group": "P4/mmm", "property": "electric field gradients and quadrupole couplings", "method": {"name": "r²SCAN", "program": "dft", "known_error": "These runs use the DFT code's usual PAW data, as the ground state did."}, "notes": ["The gradients are for atoms at rest. Vzz is the tensor's principal value of largest size. A coupling is the size of eQVzz/h, for the isotope's tabulated quadrupole moment Q (Stone, IAEA, INDC(NDS)-0833, 2021).", "Spin–orbit coupling is left out, which can move the gradients at and beside Ir. In our tests it moved some heavy elements' by next to nothing, and Bi's in Bi₂Se₃ by over half.", "The gradients are those of the magnetic state, whose order, uneven filling of the orbitals or slight distortion can give a site a gradient or an asymmetry that the structure's symmetry forbids. Where it makes a site's atoms differ, the largest is given. An NQR line leaves out the hyperfine field of that order, which would split it.", "The gradient at Ir depends on how its open d shell is filled, which spin–orbit coupling, left out here, can change. In our tests on four salts of Fe with nearly degenerate d orbitals, the splittings were mostly 1.6 to 3 times too large.", "The remaining notes are on the crystal's structure and ground state.", "With spin–orbit coupling a gap in r²SCAN is usually too narrow, so it needn't be nearer the real one than the gap without.", "The magnetic orders were compared without spin–orbit coupling, which is strong on Ir, and can change which is lowest.", "r²SCAN can choose the wrong magnetic order, or give one to a crystal that really has none."], "caution": "The crystal's structure or ground state is in some doubt; see the notes after the results.", "values": {"sites": {"Ba": {"Vzz_1e21_V_per_m2": 8.55, "asymmetry": 0.33, "isotope": "137Ba", "quadrupole_coupling_size_MHz": 48.8, "highest_NQR_line_MHz": 24.8}, "Ir": {"Vzz_1e21_V_per_m2": 50.5, "asymmetry": 0.0, "Vzz_axis": "along c", "isotope": "191Ir", "quadrupole_coupling_size_MHz": 997, "highest_NQR_line_MHz": 499}, "O": {"Vzz_1e21_V_per_m2": -5.72, "asymmetry": 0.18, "isotope": "17O", "quadrupole_coupling_size_MHz": 3.54, "highest_NQR_line_MHz": 1.06}}}, "structure": {"cell": {"a": 6.075, "c": 3.635}, "sites": [["Ba", "2e", 0, 0.5, 0.5], ["Ir", "1a", 0, 0, 0], ["O", "4j", 0.2221, 0.2221, 0]], "relaxed_in": "r²SCAN", "starting_structure": "a calculated one from the Alexandria database"}, "ground_state": {"method": "r²SCAN", "program": "dft", "energy_above_hull_meV_per_atom": 20, "magnetic_order": "antiferromagnetic"}, "notes_on_the_results": {"notes": ["By Löwdin's projections in the DFT code, Ir's d orbitals hold 6.95 electrons, and dxy + dx²−y² − (dxz + dyz)/2 − dz² is −0.73, with z along the axis of Vzz. These counts move charge from anions to cations, so they compare only between sites with like neighbours, and to about 0.03 electron. A positive imbalance makes Vzz more positive, but uneven p orbitals, which aren't counted, often outweigh it.", "The gradient at Ir is less sure than the known error says.", "The remaining notes are on the crystal's structure and ground state.", "Another structure of this formula, one built by analogy with a form of Sr₂IrO₄, in space group I4_1/acd, lies 8 meV per atom below the crystal.", "Another structure of this formula, one from the Materials Project in space group I4/mmm, lies 6 meV per atom below the crystal.", "Without a U, the gap in r²SCAN of a compound with moments on an open d shell can be several times too narrow."]}, "run_times": {"this_property": ["r²SCAN single point with electric field gradients (14 atoms, 150 k-points, spin-polarised): 23 s on 4 vCPUs (Intel Xeon).", "r²SCAN single point (14 atoms, 150 k-points, spin-polarised): 23 s on 4 vCPUs (AMD EPYC).", "Together these used 3.1 vCPU-minutes."]}}